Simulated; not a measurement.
{"formula": "KGa(SeO3)2", "space_group": "Pnma", "property": "effective masses", "method": {"name": "r²SCAN without spin–orbit coupling or phonons, as the bare bands' conductivity masses, averaged over each edge's carriers at 300 K", "program": "The DFT code and BoltzTraP2 26.3.1", "known_error": "We have no test on bands as narrow as its holes', whose masses depend strongly on the functional, and whose real carriers often hop as small polarons, while in our tests the electrons' masses of 12 semiconductors were 8% off HSE06's."}, "notes": ["A carrier's mass is the harmonic mean over directions.", "The distance to the next band is the least at one k-point, among the states within 0.1 eV of the edge.", "The remaining notes are on the crystal's structure and ground state.", "The gap in r²SCAN is typically 20 to 30% too narrow, by our tests."], "structure": {"cell": {"a": 14.98, "b": 5.343, "c": 7.339}, "sites": [["K", "4c", 0.1111, 0.25, 0.0708], ["Ga", "4c", 0.3722, 0.25, 0.1909], ["Se", "4c", 0.0231, 0.25, 0.6155], ["Se", "4c", 0.2253, 0.25, 0.494], ["O", "4c", 0.3371, 0.25, 0.4488], ["O", "4c", 0.4113, 0.25, 0.93], ["O", "8d", 0.0333, 0.003, 0.7608], ["O", "8d", 0.2208, 0.005, 0.6432]], "relaxed_in": "r²SCAN", "starting_structure": "a measured one from the Crystallography Open Database"}, "values": {"electron_mass_mₑ": 0.5, "electron_masses_by_direction_mₑ": {"along b": 0.41, "along a": 0.47, "along c": 0.72}, "electron_density_of_states_mass_mₑ": 0.51, "effective_density_of_conduction_states_at_300_K_per_cm3": 9.1e+18, "conduction_bottom_at": "Γ", "distance_to_the_next_conduction_band_eV": 0.41, "hole_mass_mₑ": 3.5, "hole_masses_by_direction_mₑ": {"along a": 2.3, "along c": 3.0, "along b": 12}, "hole_density_of_states_mass_mₑ": 4.0, "effective_density_of_valence_states_at_300_K_per_cm3": 2e+20, "valence_top_at": "Γ", "distance_to_the_next_valence_band_eV": 0.0}, "ground_state": {"method": "r²SCAN", "program": "dft", "energy_above_hull_meV_per_atom": 0, "magnetic_order": "none"}, "run_times": {"this_property": ["r²SCAN single point with band energies, 6 runs (40 atoms, 24 k-points): from 16 s (bands at 27 k-points) to 3.0 min (bands at 320 k-points) on 16 vCPUs (AMD EPYC), summing to 6.9 min.", "BoltzTraP2, band interpolation and Boltzmann transport (40 atoms, 11 bands, 385 irreducible k-points): 14 s on 4 vCPUs (AMD EPYC).", "Together these used 1.9 vCPU-hours."]}}